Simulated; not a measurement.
{"formula": "BaPdGaSn", "space_group": "R3m", "property": "Bader charges", "method": {"name": "r²SCAN, with Bader's analysis of the density", "program": "our DFT code", "known_error": "In our tests on over 100 crystals, our DFT code's and VASP's mean charges of an element differed by 0.01 e in the median, and by about 0.3 e at most, in perchlorates, where our DFT code's match a calculation with all the electrons."}, "notes": ["A Bader charge is not an oxidation state: in a salt it's usually smaller, and in an alloy it also counts how the atoms share the space.", "Our own script averages the atoms' charges, and gives any maximum of the density on a bond between two like atoms of a non-metal or metalloid to those atoms.", "Electrons between the atoms, as in an electride, count as an atom's unless the density has a maximum there.", "The values leave out spin–orbit coupling."], "values": {"mean_charges_e": {"Ba": 1.22, "Pd": -0.9, "Ga": -0.1, "Sn": -0.22}, "mean_basin_volumes_Å3": {"Ba": 30.3, "Pd": 24.4, "Ga": 21.5, "Sn": 31.5}}, "structure": {"cell": {"a": 4.458, "c": 18.761}, "sites": [["Ba", "3a", 0, 0, 0], ["Pd", "3a", 0, 0, 0.188], ["Ga", "3a", 0, 0, 0.5448], ["Sn", "3a", 0, 0, 0.799]], "relaxed_in": "r²SCAN", "starting_structure": "a calculated one from the Alexandria database"}, "ground_state": {"method": "r²SCAN", "program": "our DFT code", "energy_above_hull_meV_per_atom": 76, "magnetic_order": "none"}, "run_times": {"this_property": ["Our DFT code, r²SCAN single point with Bader charges (4 atoms, 2,646 k-points): 49 s on 4 vCPUs (AMD EPYC)."]}}